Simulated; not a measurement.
{"material": "amorphous B₅₂P₂₂Al₁₈Li₈ oxide", "family": "silicate glasses and oxynitrides", "design": {"base": "B", "second": "P", "second_percent": 22, "third": "Al", "third_percent": 18, "fourth": "Li", "fourth_percent": 8, "nitrogen": 0}, "nominal_atomic_percent": {"Al": 6.82, "B": 19.7, "Li": 3.03, "O": 62.12, "P": 8.33}, "method": "The learned potential PET-MAD-S 1.6 cooled 6 melts of about 100 atoms (starting temperature 3200 to 3900 K) at 88 to 110 K/ps, with its pressure corrected to DFT's, to 45% of their starting temperature, and then to 300 K in a few ps. r²SCAN+rVV10 then relaxed each glass's atoms and volume at 0 K. Springs kept the hot anions from pairing. So fast a quench leaves more disorder than a real glass has, and the composition may really crystallise or unmix. VASP then calculated the cells in r²SCAN+rVV10 at one k-point, without spin. A cell counts as relaxed if no force is over 0.15 eV/Å. A learned potential proposes how the ions follow a strain or a field, and directions in which it slides are pinned. That can leave one cell's modulus a fifth too high. The moduli are Voigt's averages, an upper bound. Neighbours are counted within 1.32 times the cation's usual distance to its three nearest anions, and their means are over the cations. The mean bond length averages each kind of bond's median. The formation energy is from the elements' crystals and molecules, whose runs had their own cutoff and k-meshes, with no correction. The electrons' responses are plain r²SCAN's. The spectrum is of independent electrons on a finer mesh, with the empty bands raised by HSE06's shift. Tauc's line is fitted where α is 30,000 to 200,000 per cm, and no gap is given where it ends well below the cells' lowest transitions. The index is at 633 nm, from ε∞ in a finite field, with that spectrum's dispersion.", "check_against_measurements": {"summary": "Against measurements on dense films and bulk glasses of oxides and oxynitrides, this method's mean error, and its root-mean-square error in a change, were: density 1% low and 5% (45 cases); Young's modulus 18% low and 21% (29 cases); index 1% high and 3% (34 cases); dielectric constant κ 3% low and 37% (76 cases); Tauc gap 13% low and 23% (31 cases, and 1 with no value). Over amorphous materials of all sorts, they were 1% high and 2% for 50 bond lengths, and 1% high and 13% for 53 coordination numbers. No formation energy or thermal conductivity was compared.", "properties": {"density": {"bar": "met", "least_change_taken_as_resolved": "12%"}, "Young's modulus": {"bar": "missed, with an error in a change of 21% (23% among films), against a bar of 11% and 64% for predicting no change", "least_change_taken_as_resolved": "26%"}, "refractive index": {"bar": "missed, with an error in a change of 4.1% among films, against a bar of 3.5% and 19% for predicting no change", "least_change_taken_as_resolved": "7%"}, "dielectric constant κ": {"bar": "missed, with an error in a change of 37% (45% among films), against a bar of 15% and 90% for predicting no change", "least_change_taken_as_resolved": "57%"}, "Tauc gap": {"bar": "missed, with an error in a change of 23%, against a bar of 9% and 39% for predicting no change", "least_change_taken_as_resolved": "26%"}, "mean bond length": {"bar": "missed, with an error in a change of 2.7% among films, against a bar of 2% and 22% for predicting no change", "least_change_taken_as_resolved": "4%"}, "mean coordination number": {"bar": "missed, with an error in a change of 13% (15% among films), against a bar of 10% and 69% for predicting no change", "least_change_taken_as_resolved": "17%"}}}, "density_g_per_cm3": {"mean": 2.207, "standard_error": 0.024, "cells": 6}, "youngs_modulus_gpa": {"mean": 42.522, "standard_error": 4.133, "cells": 6}, "refractive_index": {"mean": 1.498, "standard_error": 0.008, "cells": 4}, "static_dielectric_constant": {"mean": 4.381, "standard_error": 0.083, "cells": 4}, "tauc_gap_ev": {"mean": 7.605, "standard_error": 0.064, "cells": 4}, "mean_coordination": {"mean": 3.561, "standard_error": 0.029, "cells": 6}, "mean_bond_length_angstrom": {"mean": 1.557, "standard_error": 0.004, "cells": 6}, "formation_energy_ev_per_atom": {"mean": -2.604, "standard_error": 0.003, "cells": 6}, "reuss_lower_bound_on_youngs_modulus_gpa": 32.09, "neighbours": {"Al": {"O": {"number": 4.244, "median_distance_angstrom": 1.768}}, "B": {"O": {"number": 3.067, "median_distance_angstrom": 1.374}}, "Li": {"O": {"number": 4.056, "median_distance_angstrom": 2.027}}, "O": {"Al": {"number": 0.465, "median_distance_angstrom": 1.768}, "B": {"number": 0.976, "median_distance_angstrom": 1.374}, "Li": {"number": 0.195, "median_distance_angstrom": 2.027}, "P": {"number": 0.535, "median_distance_angstrom": 1.536}}, "P": {"O": {"number": 4.0, "median_distance_angstrom": 1.536}}}, "spectrum": {"note": "Near and below the gap it includes the defect states that so fast a quench leaves.", "photon_energy_ev": [6.6, 7.1, 7.6, 8.1, 8.6, 9.1, 9.6, 10.1, 10.6], "epsilon_2": [0.001, 0.012, 0.039, 0.114, 0.328, 0.705, 1.143, 1.605, 1.776]}, "notes_on_the_results": {"remarks": ["HSE06's highest filled and lowest empty levels at Γ, which may be a defect's, lie 6.60, 6.59, 6.41, 6.81 eV apart in the cells. It puts the six levels on each side of the gap 1.13 eV further apart, on average, than r²SCAN does.", "Tauc's line is fitted to the cells' mean r²SCAN spectrum of independent electrons, raised by that much, where α is 30,000 to 200,000 cm⁻¹. α first reaches 10,000 cm⁻¹ at 7.65 eV and 100,000 cm⁻¹ at 8.75 eV.", "The cells' own indices are 1.511, 1.507, 1.498, 1.476, and those cells' mean density is 2.198 g/cm³."]}, "run_times": ["melt and quench on the learned potential PET-MAD-S 1.6 (with VASP's single points, to correct its pressure), 6 runs (100 to 101 atoms): 9,404 to 10,081 s each on 4 vCPUs (AMD EPYC).", "r²SCAN+rVV10 relaxation in VASP, 6 runs (100 to 101 atoms): 235 to 655 s each on 16 vCPUs (AMD EPYC, Intel Xeon).", "r²SCAN response to a field in VASP, 4 runs (100 to 101 atoms): 767 to 1,923 s each on 16 vCPUs (AMD EPYC, Intel Xeon).", "r²SCAN+rVV10 force constants in VASP, 4 runs (100 to 101 atoms): 428 to 899 s each on 16 vCPUs (AMD EPYC, Intel Xeon).", "r²SCAN+rVV10 elastic constants in VASP, 6 runs (100 to 101 atoms): 605 to 1,315 s each on 16 vCPUs (AMD EPYC, Intel Xeon).", "HSE06 levels in VASP, 4 runs (100 to 101 atoms): 86 to 142 s each on 16 vCPUs (AMD EPYC).", "r²SCAN optical spectrum in VASP, 4 runs (100 to 101 atoms): 389 to 736 s each on 16 vCPUs (AMD EPYC, Intel Xeon).", "r²SCAN response to a field in VASP (again, by damped steps, as the Born charges had missed their sum rule) (100 atoms): 1,921 s on 16 vCPUs (AMD EPYC)."]}